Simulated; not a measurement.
{"formula": "Ca2GeO4", "space_group": "I4/mmm", "property": "infrared spectrum", "method": {"name": "r²SCAN, from the harmonic vibrations at Γ and the Born charges", "program": "dft", "known_error": "In our tests of r²SCAN on 200 measured infrared and Raman lines of 41 crystals, half of the frequencies were within 1.6% and nine in ten within 7%, soft ones worst, but no intensity was compared with a measurement."}, "notes": ["By symmetry, the optical modes are 2A1g + 2Eg, seen in Raman spectra alone; 3A2u + 4Eu, seen in infrared spectra alone; and B2u, seen in neither.", "The lines are at their harmonic, transverse frequencies. Stability away from Γ wasn't calculated. Only some are described one by one, mostly the strongest. Intensities are areas, averaged over directions and for a mole of the formula as it's written. A relative one has the largest as 100, and is null where symmetry forbids the line. Brackets give the direction of the field that is absorbed. Only the main shares of the kinetic energy are given. A line with no motion named may still stretch bonds.", "The remaining notes are on the crystal's structure and ground state.", "A real form can lie above another if it is made at high pressure or temperature. DFT can also misrank two forms, as r²SCAN puts rutile above anatase, and hcp Co above bcc.", "The gap in r²SCAN is typically 20 to 30% too narrow, by our tests."], "caution": "Some of these results are doubtful; see the notes after them.", "structure": {"cell": {"a": 3.73, "c": 11.706}, "sites": [["Ca", "4e", 0, 0, 0.3543], ["Ge", "2a", 0, 0, 0], ["O", "4c", 0, 0.5, 0], ["O", "4e", 0, 0, 0.1614]], "relaxed_in": "r²SCAN", "starting_structure": "a calculated one from the Materials Project"}, "values": {"infrared_active_lines": 7, "strongest_line_cm-1": 310, "its_intensity_km_per_mol": 1517, "total_intensity_km_per_mol": 5524, "highest_polar_longitudinal_frequency_cm-1": 808, "lines": [{"frequency_cm-1": 155, "symmetry": "Eg", "relative_intensity": null, "raman_active": true, "kinetic_energy": "Ca 97%"}, {"frequency_cm-1": 158, "symmetry": "Eu (⊥ c)", "relative_intensity": 85, "raman_active": false, "kinetic_energy": "Ca 57%, O 34%"}, {"frequency_cm-1": 263, "symmetry": "A2u (∥ c)", "relative_intensity": 28, "raman_active": false, "kinetic_energy": "Ca 61%, Ge 20%, O 19%"}, {"frequency_cm-1": 272, "symmetry": "Eu (⊥ c)", "relative_intensity": 4, "raman_active": false, "kinetic_energy": "O 81%"}, {"frequency_cm-1": 310, "symmetry": "Eu (⊥ c)", "relative_intensity": 100, "raman_active": false, "kinetic_energy": "O 60%, Ge 39%"}, {"frequency_cm-1": 388, "symmetry": "A2u (∥ c)", "relative_intensity": 57, "raman_active": false, "kinetic_energy": "O 56%, Ge 44%"}, {"frequency_cm-1": 597, "symmetry": "A2u (∥ c)", "relative_intensity": 35, "raman_active": false, "kinetic_energy": "O 96%", "motion": "stretches Ge–O"}, {"frequency_cm-1": 728, "symmetry": "Eu (⊥ c)", "relative_intensity": 56, "raman_active": false, "kinetic_energy": "O 96%", "motion": "stretches Ge–O"}], "all_absorbing_lines_cm-1": [158, 263, 272, 310, 388, 597, 728], "their_relative_intensities": [85, 28, 4, 100, 57, 35, 56]}, "ground_state": {"method": "r²SCAN", "program": "dft", "energy_above_hull_meV_per_atom": 99, "magnetic_order": "none"}, "notes_on_the_results": {"notes": ["The second strongest line, at 158 cm⁻¹, is 85% as strong as the strongest, so a small error could make them change places.", "The Born charges, as means over directions and each element's atoms, are 2.43 for Ca, 4.15 for Ge and −2.25 for O.", "The remaining notes are on the crystal's structure and ground state.", "The crystal lies 99 meV per atom above another structure of this formula, a measured one (COD 2104154) in space group Pnma."]}, "run_times": {"this_property": ["r²SCAN DFPT Γ-point phonons, permittivity and Born charges with their ground state (7 atoms, 100 k-points, 240-point k-mesh for the field's response in a reduced basis): 3.9 min on 4 vCPUs (AMD EPYC)."]}}